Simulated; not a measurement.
{"formula": "Sc11Ir4In9", "space_group": "Cmmm", "property": "magnetic ground state among collinear orders", "method": {"name": "r²SCAN", "program": "dft", "known_error": "On metals with no moment on V to Ni or in an f shell in our tests, it told rightly whether a magnet has a net moment or is an antiferromagnet in 4 of 7, gave moments to 7 of 18 that have no magnetic order, and made weak magnets' moments several times too large. Its competing phases and elements may have used any of our builds. Put on one zero, their energies agreed within 0.13 meV per atom in nine of ten, but about one magnetic run in fifty ended in another state."}, "notes": ["The moments are spins alone, and a site's is that within a sphere whose radius is about 0.4 of its atom's shortest bond.", "A label such as Sc1 counts that element's sites, in the structure's order.", "The values with spin–orbit coupling rest on a further run, with no atom moved and the spins started along c. All the others leave it out.", "The polarisation is averaged over about 0.1 eV."], "caution": "Some of these results are doubtful; see the notes after them.", "structure": {"cell": {"a": 14.153, "b": 21.196, "c": 3.31}, "sites": [["Sc", "2a", 0, 0, 0], ["Sc", "4g", 0.3122, 0, 0], ["Sc", "4i", 0, 0.1577, 0], ["Sc", "4i", 0, 0.3742, 0], ["Sc", "8p", 0.2441, 0.1708, 0], ["Ir", "8q", 0.1536, 0.3974, 0.5], ["In", "2c", 0.5, 0, 0.5], ["In", "8q", 0.1054, 0.2615, 0.5], ["In", "8q", 0.1454, 0.0717, 0.5]], "relaxed_in": "r²SCAN", "starting_structure": "a calculated one from the Alexandria database"}, "values": {"magnetic_order": "ferromagnetic", "kind_of_order_is_decided_in_this_method": false, "net_moment_μB_per_formula_unit": 0.72, "magnetisation_T": 0.017, "site_moments_μB": {"Sc1": -0.07, "Sc3": 0.29}, "spin_polarisation_at_fermi_level_percent": 0, "with_spin_orbit": {"sizes_of_spin_moments_μB": {"Sc": {"from": 0.0, "to": 0.29}}, "net_spin_moment_μB_per_formula_unit": 0.63}, "without_it_on_the_same_k_points": {"sizes_of_spin_moments_μB": {"Sc": {"from": 0.0, "to": 0.28}}, "net_spin_moment_μB_per_formula_unit": 0.63}, "list_of_orders": [{"order": "spins opposed in none of the Sc3–Sc3 pairs at 6.69 Å and all at 8.07 Å", "energy_meV_per_magnetic_atom": -0.7}, {"order": "parallel spins", "energy_meV_per_magnetic_atom": 0}, {"order": "spins opposed in none of the Sc3–Sc3 pairs at 6.69 Å and half at 8.07 Å", "energy_meV_per_magnetic_atom": 1.7}, {"order": "spins opposed in all of the Sc3–Sc3 pairs at 6.69 Å and half at 8.07 Å", "energy_meV_per_magnetic_atom": 1.9}]}, "ground_state": {"method": "r²SCAN", "program": "dft", "energy_above_hull_meV_per_atom": 2}, "notes_on_the_results": {"notes": ["By their coarse meshes of k-points, the list's energies can be several meV off.", "The magnetic order is undecided, since the lowest states are too close to rank with confidence. One of them has opposed spins and no net moment, and the values are for another. DFT often gives a metal weak moments that the real one lacks, so this one's may not be real.", "This is the lowest state found from 15 collinear starts. The list's distances and energies, per magnetic atom, are from rougher runs with fewer k-points, on the structure relaxed from parallel spins. With the two compared states relaxed and with the full k-points, the best other state lies 1.7 meV per magnetic atom higher. The list leaves out further states, from +2.3 up. The atoms that count as magnetic here are 2/11 of the Sc."]}}